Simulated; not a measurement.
{"formula": "Mg5Pd4Zn4", "space_group": "I4/m", "property": "plasma frequency and Fermi velocity", "method": {"name": "r²SCAN", "program": "The DFT code and BoltzTraP2 26.3.1", "known_error": "In our tests on 28 metals, its plasma frequencies missed the measured ones by 13% in the median and were mostly too high, most of all in the magnets Fe and FeSn, at 1.7 and 2.6 times the measured."}, "notes": ["BoltzTraP2 interpolated the bands from 1076 irreducible k-points. The sums over the Fermi surface are at 300 K, without spin–orbit coupling. The plasma frequency is Drude's, unscreened. All electrons are taken to have one mean free path λ, which isn't calculated. Correlations that make electrons heavier are left out."], "values": {"plasma_frequency_eV": 5.8, "rms_fermi_velocity_1e5_m_per_s": 8.59, "resistivity_times_mean_free_path_1e-16_ohm_m2": 13.4, "lowest_plasma_frequency_eV": 5.47, "highest_plasma_frequency_eV": 6.41, "resistivity_times_mean_free_path_along_best_axis_1e-16_ohm_m2": 11.3, "resistivity_times_mean_free_path_along_worst_axis_1e-16_ohm_m2": 14.7}, "structure": {"cell": {"a": 10.584, "c": 3.876}, "sites": [["Mg", "2a", 0, 0, 0], ["Mg", "8h", 0.2909, 0.3687, 0], ["Pd", "8h", 0.0573, 0.2388, 0], ["Zn", "8h", 0.1041, 0.5774, 0]], "relaxed_in": "r²SCAN", "starting_structure": "a calculated one from the Alexandria database"}, "ground_state": {"method": "r²SCAN", "program": "dft", "energy_above_hull_meV_per_atom": 72, "magnetic_order": "none"}, "notes_on_the_results": {"notes": ["The plasma frequency is 5.47 eV in the ab plane and 6.41 along c, with a root mean square of 5.80. On their own k-mesh, these sums have 0.29 states per eV and atom at the Fermi level.", "The resistivity times λ is 14.7 × 10⁻¹⁶ Ω m² in the ab plane and 11.3 along c, with a harmonic mean of 13.4."]}, "run_times": {"this_property": ["r²SCAN single point with band energies, 7 runs (13 atoms, 320 k-points): from 13 s (bands at 56 k-points) to 58 s (bands at 320 k-points) on 16 vCPUs (Intel Xeon), summing to 3.8 min.", "BoltzTraP2, band interpolation and Boltzmann transport, 4 runs (13 atoms, 7 bands): from 10 s (56 irreducible k-points) to 22 s (1,076 irreducible k-points) on 4 vCPUs (AMD EPYC), summing to 59 s.", "Together these used 64 vCPU-minutes."]}}